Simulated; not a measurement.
{"formula": "HfS2", "space_group": "P-3m1", "property": "point defect", "of": {"defect": "S vacancy"}, "method": {"name": "DD-RSH-CAM supercell at one k-point, with the atoms relaxed from where r²SCAN+rVV10 left them after a search in PBEsol, and corrected for its size, with r²SCAN+rVV10's changes of energy in a larger supercell of 108 atoms", "program": "VASP 6.6.1, with our DFT code for the band gap and the permittivities, and pydefect 0.10.1 for the correction", "known_error": "Seven anion vacancies' levels were 0.2 eV from measured ones on average; those tests had no larger supercell and no relaxation in the hybrid."}, "notes": ["Charges from +2 to 0 were calculated, in a supercell of 54 atoms whose images lie 10.9 Å apart. There, at one mean-value k-point, away from Γ, VASP relaxed five defect structures with PBEsol, and then, with r²SCAN+rVV10, the best at each charge that the defect held. A relaxation stops, often at its first step in the second functional, once it is predicted to gain under 4 meV more in the first or 8 meV in the second, and that gain is counted. One that runs out of steps may have up to 50 meV left. The size correction (after Kumagai and Oba) uses a static permittivity of 5 to 36 by axis.", "The remaining notes are on the crystal's structure and ground state.", "The gap in r²SCAN+rVV10 is typically 20 to 30% too narrow, by our tests."], "caution": "Some of these results are doubtful; see the notes after them.", "structure": {"cell": {"a": 3.63, "c": 5.88}, "sites": [["Hf", "1a", 0, 0, 0], ["S", "2d", "1/3", "2/3", 0.2445]], "relaxed_in": "r²SCAN+rVV10", "starting_structure": "a calculated one from the Materials Project"}, "values": {"host_band_gap_eV": 2.11, "stable_charges": [2, 1, 0], "further_charges_may_be_stable": true, "transition_levels": [{"charges": "+2/+1", "above_valence_band_eV": null, "below_conduction_band_eV": null}, {"charges": "+1/0", "above_valence_band_eV": null, "below_conduction_band_eV": null}]}, "ground_state": {"method": "r²SCAN+rVV10", "program": "our DFT code", "energy_above_hull_meV_per_atom": 0, "magnetic_order": "none"}, "notes_on_the_results": {"notes": ["VASP then relaxed the perfect cell and two of the defect's structures in DD-RSH-CAM, on the same lattice but without dispersion forces. The perfect cell's atoms moved by up to 0.01 Å, which gained 0.04 eV, and the defect's structures were given the same moves beforehand. The valence-band top is the perfect cell's highest level, moved by r²SCAN's step from its k-point to the true top. The gap of 2.11 eV is DD-RSH-CAM's by our DFT code on r²SCAN's structure, plus the 0.03 eV by which relaxing widened it at the cell's k-point. These values leave out spin–orbit coupling, which hardly changes the ground state's gap. DD-RSH-CAM's share of exact exchange falls from 100% at short range to 13% at long range, which is the inverse of the crystal's electronic permittivity, and is half way between at 0.4 Å. Where a band edge is made of d levels whose shell isn't full, DD-RSH-CAM's gap can be far too wide: by 1 to 3 eV in the monoxides from MnO to NiO (Liu et al., 2020, J. Phys.: Condens. Matter 32, 015502). In our tests it is 0.7 eV too wide in TiO₂, whose shell is empty, and in LiCoO₂, whose cobalt has no moment, it is 6.5 eV where HSE06 gives 4.2.", "A carrier that is widely spread in r²SCAN isn't shown to be localised in the hybrid. In so small a cell its exchange with itself and the size correction then make its level too deep, so that isn't settled.", "With r²SCAN+rVV10, VASP also relaxed the states that are stable or nearly so in a larger supercell, of 108 atoms whose images lie 13.9 Å apart, and corrected them likewise. That changed their energies by −0.43 eV at +2 and −0.14 eV at +1. DD-RSH-CAM wasn't run in that cell, and its energies at those charges are given the same changes.", "As the Fermi level rises through the gap, the defect's charge goes from +2 to +1, then 0. (+2/+1) isn't settled, and came out 1.68 eV above the valence-band top and 0.43 eV below the conduction-band bottom. (+1/0) isn't settled: at a charge of 0, a further electron may well be held like the one before it, but this method can't show by how much. It isn't known whether the defect can turn negative.", "Counting from the valence-band top, the study from r²SCAN+rVV10's energies, in HSE06's gap of 1.9 eV, has (+2/+1) shallow, about 0.095 eV from the conduction-band bottom by a hydrogen-like model; (+1/0) shallow, about 0.024 eV from the conduction-band bottom by a hydrogen-like model.", "At a charge of +2, its 3 nearest Hf (at first 2.53 Å away) move about 0.35 Å outwards. At a charge of +1, with one unpaired electron and 75% of the atoms' spin on six Hf, its 3 nearest Hf (at first 2.53 Å away) move about 0.35 Å outwards.", "The defect's own relaxation in DD-RSH-CAM gained 0.03 eV at +2 and 0.02 eV at +1.", "The following capture's numbers are only for information, and aren't settled, since its level isn't. At a charge of +1 the defect can capture a hole from the valence-band top, which frees 1.68 eV. The atoms then move, by 1.1 amu^½ Å in mass-weighted distance, and give 0.19 eV to phonons, so the emission peaks at 1.49 eV. Of that relaxation, 0.15 eV is the correction for the cell's size, mostly for the ions' polarisation beyond it. The motion and its forces are only those within the cell. They relax too little within the cell for the phonons' energy to be told from noise, but by a classical estimate the band is 0.23 eV wide at half its height at 300 K. As it came, that energy is 31 meV, for a Huang–Rhys factor of 6.1, which is only for information. The two states' parabolas cross 2.9 eV up, which is the classical barrier to capture without light. Any error in DD-RSH-CAM's gap passes into these energies.", "The remaining notes are on the crystal's structure and ground state.", "Only estimates put some other structures of this formula higher, so one may still be lower. They rest on stored DFT results in our DFT code's r²SCAN, shifted by a fit to the scale of our DFT code's r²SCAN+rVV10. Only the shift depends on structures that a learned potential relaxed."]}, "run_times": {"this_property": ["Our DFT code, r²SCAN DFPT permittivity and Born charges with their ground state (3 atoms, 288 k-points, 288-point k-mesh for the density and further k-points of its own for the field's response): 14 s on 4 vCPUs (AMD EPYC).", "Our DFT code, RPA@r²SCAN dielectric matrix at one q-point with its ground state (3 atoms, 9 k-points, 602 empty bands, 150 eV screening cutoff): 4 s on 4 vCPUs (AMD EPYC).", "Our DFT code, DD-RSH-CAM single point (3 atoms, 288 k-points): 17 s on 16 vCPUs (AMD EPYC).", "Our DFT code, DD-RSH-CAM's screened stand-in single point with band energies (3 atoms, 288 k-points, bands at 5 k-points): 41 s on 16 vCPUs (AMD EPYC).", "Our DFT code, r²SCAN single point, 2 runs (3 atoms): 3 s (196 k-points) and 5 s (700 k-points) on 4 vCPUs (AMD EPYC).", "Our DFT code, r²SCAN single point with band energies, 3 runs (3 atoms): from 4 s (320 k-points, bands at 4 k-points) to 6 s (196 k-points, bands at 119 k-points) on 4 vCPUs (AMD EPYC), summing to 15 s.", "Our DFT code, HSE06 single point with band energies (3 atoms, 288 k-points, bands at 4 k-points): 27 s on 16 vCPUs (AMD EPYC).", "Our DFT code, r²SCAN DFPT Γ-point phonons, permittivity and Born charges with their ground state (3 atoms, 288 k-points, 288-point k-mesh for the density and further k-points of its own for the field's response): 22 s on 4 vCPUs (AMD EPYC).", "pydefect, finite-size charge corrections, 13 runs: 2 to 3 s each on 4 vCPUs, summing to 32 s.", "Its runs, timed or not, include those on the perfect crystal, and the semilocal search for the defect's structures."]}}